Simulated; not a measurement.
{"step": "Ru(C2H5)Cl3* → Ru(C2H4)Cl3* + H*", "face": "RuAl(100)", "about": "Part of a network of reactions for the thermal atomic layer deposition of RuAl on itself. The slab was cut from the crystal at rev-vdW-DF2's lattice (a = 2.993 Å), and is 8.8 Å thick, with its lowest 57% of atoms held and Al outermost. In rev-vdW-DF2 it had the lowest surface energy of 8 endings of 5 low-index faces that aren't polar, each in its smallest cell, at chemical potentials midway between those of the film's equilibria with its two neighbouring solids. In rev-vdW-DF2's tests of this slab with Cl, CO and an adatom, a finer k-mesh than the energies' moved an energy of adsorption by up to 0.02 eV (0.9%), a wider cell (where the site was the same) by 0.02 eV (0.9%), and more held layers by 0.02 eV (1.2%), where the percentages are of those energies' mean size.", "method": "Plane-wave PAW DFT in our DFT code. rev-vdW-DF2 made the structures and vibrations, from starts that learned potentials proposed, and r²SCAN+rVV10, optB88-vdW and RPBE are single points on those structures. optB88-vdW is close kin to rev-vdW-DF2, so their agreement shows little, and RPBE has no dispersion, so it binds large fragments too weakly. A star marks what is adsorbed. Each fragment is alone in its cell on a clean face, where a film that grows is crowded and rough. Energies are electronic, with no zero-point energy unless they say so. The slab is Al48Ru36, with its lowest 48 atoms held, in a cell of 1.07 nm² by 25 Å, with a dipole correction. Its k-mesh is 2×2 shifted for structures and 3×3 for energies, which are extrapolated from a Gaussian smearing of 0.2 eV. Each energy had a search for lower electronic states. rev-vdW-DF2's also tested for a magnet, and the other methods have spin only where it found one. Wavenumbers are with the slab held still, so by the reduced mass the stretch of a bond to one of its atoms is too low, by up to about half where that atom is much the lighter. Reactants and products are each at their lowest found, and apart, from runs that aren't among those timed here. Atoms count as bonded within 1.22 times the sum of their covalent radii plus 0.1 Å, and hollows of different stacking aren't told apart.", "search": "The learned potential PET-MAD began 18 scans and 40 guesses with the bonds half made, and refined the lowest, which it also tried at 24 other places. Another learned potential climbed from 32 copies of the lowest tops. DFT tried 1 of the lowest paths, and a lower one may exist. Moves between sites and conformers are taken to be faster than the step. One calculator jumped between all these structures, which is the likely cause of any warning on its trajectory's energy.", "known_errors": ["Against 15 barriers of small molecules on Ru, Rh, Ir and NiAl, derived from measurements (three are those of functionals that match molecular beams, one of them RPBE), the mean absolute error was 0.41 eV (46% of the mean size) in rev-vdW-DF2, 0.50 (55%) in r²SCAN+rVV10, 0.35 (39%) in optB88-vdW and 0.16 (18%) in RPBE. On average rev-vdW-DF2 put the 7 from the gas 0.56 eV (77%) too low, the 5 splittings on the surface 0.29 eV (31%) too low and the 3 recombinations 0.28 eV (22%) too high. In rev-vdW-DF2, 29 differences between them of over 0.2 eV (0.87 on average) were 58% off, and 86% had the right sign. So rev-vdW-DF2 missed our pass mark (0.2 eV and 25%, with differences under 50% off and 85% right in sign). RPBE met it. Trends between faces are barely tested. No measured case had a halogen, a precursor or a large ligand, or was on Mo or a silicide.", "In all 26 whole reactions that were checked against tabulated enthalpies (of metal halides, carbonyls and RuO₄), all four methods put the way from the gaseous precursor to the film too far uphill, by a mean 1.6 to 1.9 eV a molecule (47% to 57% of the mean size). Their spread doesn't show this error, and how it's shared among the steps is unknown.", "A random 162 steps were searched again on PET-MAD alone, about three times as hard and from another seed. In rev-vdW-DF2 its top was over 0.1 eV lower (about 14% of a typical barrier) in 24, and that much higher in 11. Only 10 of the lower ones were converged saddles that lead to the products, and those were at most 0.5 eV lower.", "As a test of the program alone, VASP made r²SCAN+rVV10 single points on the same structures for 1099 steps of smaller fragments without spin. Its barriers differed from our DFT code's by a mean 0.004 eV (0.6% of their mean size), and by at most 0.03."], "outcome": "The top is a saddle that was converged on DFT's forces, with a negative curvature along its mode. DFT relaxations from its two sides gave the structures before and after it. Those could stop at 0.05 eV/Å, so either may be a shelf and no true minimum.", "top_above_the_reactants_eV": {"rev-vdW-DF2": 1.48, "r²SCAN+rVV10": 1.61, "optB88-vdW": 1.53, "RPBE": 1.63, "range": "0.15 eV, 10% of their mean size (0.13 eV without RPBE)"}, "reaction_energy_eV": {"rev-vdW-DF2": -0.02, "r²SCAN+rVV10": 0.24, "optB88-vdW": -0.1, "RPBE": -0.1, "range": "0.34 eV, 296% of their mean size (0.34 eV without RPBE)", "signs": "differ"}, "rates": {"about": "By transition-state theory, at kT/h over the highest in free energy of the top and the two sides, with no tunnelling, diffusion or count of equivalent paths. Where two fragments meet, a constant is per site, and is to be multiplied by both coverages. The adsorbate's atoms vibrate harmonically on a rigid slab, with imaginary modes and those under 50 cm⁻¹ raised to that, which understates the entropy of what is loosely bound.", "°C": [200, 300, 400], "forward": {"rev-vdW-DF2_zero_point_change_to_the_top_eV": -0.19, "rev-vdW-DF2_prefactor_over_the_top_at_300_°C_per_s": "3.0e+12", "log10_rate_constant_per_s": {"rev-vdW-DF2": [-1.4, 1.1, 2.8], "r²SCAN+rVV10": [-2.7, 0.0, 1.9], "optB88-vdW": [-1.9, 0.6, 2.5], "RPBE": [-3.0, -0.2, 1.7], "range": [1.6, 1.3, 1.1], "range_without_RPBE": [1.3, 1.1, 0.9]}}, "backward": {"rev-vdW-DF2_zero_point_change_to_the_top_eV": -0.08, "rev-vdW-DF2_prefactor_over_the_top_at_300_°C_per_s": "3.7e+12", "log10_rate_constant_per_s": {"rev-vdW-DF2": [-2.6, 0.0, 1.9], "r²SCAN+rVV10": [-1.2, 1.2, 3.0], "optB88-vdW": [-4.0, -1.1, 1.0], "RPBE": [-5.0, -1.9, 0.3], "range": [3.8, 3.1, 2.7], "range_without_RPBE": [2.8, 2.3, 2.0]}}}, "in_rev-vdW-DF2": {"apart": {"Ru(C2H5)Cl3*": "Ru to 4 Al; C to 1 Al; Cl to 1 Al (×3)", "Ru(C2H4)Cl3*": "Ru to 4 Al; Cl to 1 Al (×3)", "H*": "H to 1 Al"}, "along_the_path": {"before": {"eV_against_the_top_on_the_structures_mesh": -1.25, "parting_C5–H7_Å": 1.11, "bonded": "Ru to 4 Al; Cl to 1 Al (×3)"}, "top": {"eV_against_the_top_on_the_structures_mesh": 0.0, "parting_C5–H7_Å": 1.54, "bonded": "Ru to 4 Al; C to 1 Al (×2); H to 1 Al; Cl to 1 Al (×3)"}, "after": {"eV_against_the_top_on_the_structures_mesh": -1.06, "parting_C5–H7_Å": 2.46, "bonded": "Ru to 3 Al; C to 1 Al (×2); H to 1 Ru; Cl to 1 Al (×3)"}}, "at_the_top": {"bonds_to_the_slab_Å": {"Ru1–Al(s)": [2.46, 2.68, 2.92, 3.08], "C2–Al(s)": [2.38], "C5–Al(s)": [2.31], "H7–Al(s)": [1.77], "Cl9–Al(s)": [2.29], "Cl10–Al(s)": [2.31], "Cl11–Al(s)": [2.26]}, "own_bonds_Å": {"Ru1–C2": 2.16, "C2–C5": 1.51, "Ru1–Cl9": 2.42, "Ru1–Cl10": 2.42, "Ru1–Cl11": 2.55}, "bader_charge_e": -3.2, "bader_charges_e": {"Ru1": -0.09, "C2": -0.34, "C5": -0.39, "Cl9": -0.73, "Cl10": -0.71, "Cl11": -0.77}, "work_function_eV": {"clean": 3.36, "with_it": 4.29}, "largest_move_of_a_slab_atom_Å": 0.18, "wavenumbers_cm-1": "1399i 48 71 82 135 142 161 182 188 195 212 230 249 260 270 297 341 441 551 607 818 950 980 989 1072 1194 1343 1358 1475 2770 2872 2882 3004", "structure_Å": "Ru1 0.00 0.00 1.93; C2 0.67 -1.99 2.43; H3 0.58 -1.58 3.47; H4 -0.06 -2.81 2.37; C5 2.08 -2.49 2.18; H6 2.85 -1.90 2.68; H7 2.33 -1.80 0.83; H8 2.21 -3.55 2.49; Cl9 -2.31 -0.55 2.37; Cl10 2.24 0.78 2.42; Cl11 -0.68 2.40 2.43; Al(s) -2.30 -0.06 0.13; Al(s) 0.14 -1.67 0.13; Al(s) -0.66 2.45 0.18; Al(s) 1.84 0.80 0.14; Al(s) 2.63 -3.39 0.12"}}, "doubts": ["Some of these results are doubtful; see the notes after them."], "notes_on_the_results": {"doubts": ["Ru(C2H4)Cl3* had the program's warning on its electronic state: density in vacuum."]}, "run_times": ["a search for a fragment's poses with the learned potential PET-MAD (95 atoms): 584 s on 16 vCPUs (AMD EPYC).", "a search for a step's saddles with the learned potential PET-MAD (95 atoms): 708 s on 16 vCPUs (AMD EPYC).", "rev-vdW-DF2 search for a saddle and its ends in our DFT code, with the learned potential PET-MAD choosing the steps (95 atoms): 468 s on 16 vCPUs (AMD EPYC).", "rev-vdW-DF2 relaxation of a slab in our DFT code (84 atoms): 28 s on 16 vCPUs (AMD EPYC).", "rev-vdW-DF2 single point on a slab in our DFT code, with a search for lower electronic states, 3 runs (84 to 95 atoms): 19 to 207 s each on 16 vCPUs (AMD EPYC).", "r²SCAN+rVV10 single point on a slab in our DFT code, with a search for lower electronic states, 2 runs (84 to 95 atoms): 89 to 124 s each on 16 vCPUs (AMD EPYC).", "optB88-vdW single point on a slab in our DFT code, with a search for lower electronic states, 2 runs (84 to 95 atoms): 42 to 115 s each on 16 vCPUs (AMD EPYC, Intel Xeon).", "RPBE single point on a slab in our DFT code, with a search for lower electronic states, 2 runs (84 to 95 atoms): 21 to 84 s each on 16 vCPUs (AMD EPYC, Intel Xeon).", "searches for saddles and their ends with a learned potential, and not DFT (95 atoms): 14 s on one shared H100.", "rev-vdW-DF2 force constants of an adsorbate by finite differences in our DFT code, 2 runs (95 atoms): 453 to 1,057 s each on 16 vCPUs (AMD EPYC, Intel Xeon)."]}